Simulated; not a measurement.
{"formula": "PbSn5Cl12", "space_group": "C2/m", "property": "electric field gradients and quadrupole couplings", "method": {"name": "r²SCAN+rVV10", "program": "dft", "known_error": "In our tests on 74 crystals, 83 quadrupole couplings of various elements lay typically 10% from the measured ones, and within 25% four times in five, though small ones can be far off."}, "notes": ["The gradients are for atoms at rest. Vzz is the tensor's principal value of largest size. A coupling is the size of eQVzz/h, for the isotope's tabulated quadrupole moment Q (Stone, IAEA, INDC(NDS)-0833, 2021). A site's number counts its element's sites in the structure's order.", "Spin–orbit coupling is left out, which can move the gradients at and beside Pb and Sn. In our tests it moved some heavy elements' by next to nothing, and Bi's in Bi₂Se₃ by over half.", "We haven't compared a gradient at Pb with measurement, so the known error doesn't cover it.", "The remaining notes are on the crystal's structure and ground state.", "Without spin–orbit coupling, the gap in r²SCAN+rVV10 of a halide of Tl or Pb is typically about 10% too narrow."], "values": {"sites": {"Pb": {"Vzz_1e21_V_per_m2": 11.8, "asymmetry": 0.0}, "Sn1": {"Vzz_1e21_V_per_m2": 4.62, "asymmetry": 0.01}, "Sn2": {"Vzz_1e21_V_per_m2": 4.47, "asymmetry": 0.0}, "Sn3": {"Vzz_1e21_V_per_m2": 4.62, "asymmetry": 0.0}, "Cl1": {"Vzz_1e21_V_per_m2": -2.15, "asymmetry": 0.1, "Vzz_axis": "at 61° to its shortest bond (to Sn)", "isotope": "35Cl", "quadrupole_coupling_size_MHz": 4.24, "highest_NQR_line_MHz": 2.12}, "Cl2": {"Vzz_1e21_V_per_m2": -2.45, "asymmetry": 0.29, "Vzz_axis": "at 62° to its shortest bond (to Sn)", "isotope": "35Cl", "quadrupole_coupling_size_MHz": 4.84, "highest_NQR_line_MHz": 2.45}, "Cl3": {"Vzz_1e21_V_per_m2": -2.52, "asymmetry": 0.08, "Vzz_axis": "at 61° to its shortest bond (to Sn)", "isotope": "35Cl", "quadrupole_coupling_size_MHz": 4.99, "highest_NQR_line_MHz": 2.5}, "Cl4": {"Vzz_1e21_V_per_m2": -2.5, "asymmetry": 0.3, "Vzz_axis": "at 62° to its shortest bond (to Sn)", "isotope": "35Cl", "quadrupole_coupling_size_MHz": 4.94, "highest_NQR_line_MHz": 2.51}}}, "structure": {"cell": {"a": 7.444, "b": 12.893, "c": 11.312, "beta": 102.68}, "sites": [["Pb", "2a", 0, 0, 0], ["Sn", "2d", 0, 0.5, 0.5], ["Sn", "4g", 0, 0.3333, 0], ["Sn", "4h", 0, 0.1667, 0.5], ["Cl", "4i", 0.1238, 0, 0.3687], ["Cl", "4i", 0.2939, 0, 0.8682], ["Cl", "8j", 0.1231, 0.3329, 0.3705], ["Cl", "8j", 0.2128, 0.1691, 0.1315]], "relaxed_in": "r²SCAN+rVV10", "starting_structure": "a calculated one from the Alexandria database"}, "ground_state": {"method": "r²SCAN+rVV10", "program": "dft", "energy_above_hull_meV_per_atom": 97, "magnetic_order": "none"}, "notes_on_the_results": {"notes": ["By Löwdin's projections, Cl2's p orbital along the axis of Vzz holds 1.86 electrons, and the two across it 1.79 each on average; Cl3's p orbital along the axis of Vzz holds 1.85 electrons, and the two across it 1.79 each on average; Cl4's p orbital along the axis of Vzz holds 1.86 electrons, and the two across it 1.79 each on average. These counts move charge from anions to cations, so they compare only between sites with like neighbours, and to about 0.03 electron. In our tests an imbalance of under 0.2 electron followed the gradient poorly."]}, "run_times": {"this_property": ["r²SCAN+rVV10 single point with electric field gradients (18 atoms, 75 k-points): 32 s on 16 vCPUs (Intel Xeon).", "r²SCAN+rVV10 single point (18 atoms, 75 k-points): 12 s on 16 vCPUs (Intel Xeon).", "Together these used 12 vCPU-minutes."]}}